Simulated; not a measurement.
{"material": "amorphous Si₇₀B₃₀ oxynitride with 43% N", "nominal_atomic_percent": {"B": 11.89, "N": 25.95, "O": 34.4, "Si": 27.75}, "how_its_cells_were_made": "The learned potential PET-MAD-S 1.6 cooled 6 melts of about 100 atoms (starting temperature 3900 to 4400 K) at 110 to 120 K/ps, with its pressure corrected to DFT's, to 45% of their starting temperature, and then to 300 K in a few ps. VASP, in r²SCAN+rVV10 without spin, then relaxed each glass's atoms and volume at 0 K. Springs kept the hot anions from pairing. So fast a quench leaves more disorder than a real glass has, and the composition may really crystallise or unmix.", "caution": "Some of these results are doubtful; see the notes after them.", "cells": 6, "density": {"method": "The volume that VASP's r²SCAN+rVV10 gave after the learned potential's quench.", "known_error": "It was 4% from the measured density (root mean square) in 45 oxide glasses and dense films.", "g_per_cm3": 2.51}, "thermal_conductivity": {"method": "Calculated by the harmonic theory of Allen and Feldman, in r²SCAN+rVV10 without spin, by our plane-wave PAW DFT code. That relaxed each cell's atoms again at its volume, to 0.003 eV/Å, and found its force constants by perturbation theory, at 500 eV and Γ. They were interpolated to 4×4×4 wavevectors, with the long-ranged forces of the Born charges. Those forces are left out in cell 2, where the filled and empty levels at that k-point, which may be a defect's, lie within 0.5 eV, and the levels there are smeared by 0.05 eV. A mode's diffusivity sums its couplings to the others by the heat flux, and we gave that sum's delta function a Gaussian's standard deviation of 1.8 to 1.9 meV, which is four spacings of the lower half of the modes. The modes have Bose–Einstein statistics, and the structure is frozen at every temperature. Anharmonicity, the long free paths of sound waves, any electrons' heat and a film's interfaces are left out.", "known_error": "It usually reads low, and it failed its check on films. For about 55 bulk oxide glasses at room temperature, it gave a median 0.8 of the measured value, and 0.65 to 1.1 for eight in ten. About a quarter of those were measured as diffusivities, which we multiplied by our own heat capacities. For 19 oxide and nitride films the median was 0.8 too, but that range was 0.5 to 1.6, and it predicted the changes between one laboratory's films no better than assuming none. In–Zn and In–Ga–Zn oxides read 0.45 to 0.75, and no oxide of Hf or Zr could be checked. Other temperatures are nearly unchecked, and the cold values can be much lower still, as Si₃N₄'s was at 100 K.", "numerical_tests": "In tests on three to fourteen oxide cells each, other k-points, a higher cutoff or HSE06 moved the value at 300 K by under 2%. Twice the atoms moved Al₂O₃'s by 2%, and SiO₂'s by −1 ± 8%. VASP's force constants, with our own sum, agreed within 3% in two cells.", "at_300_k_w_per_m_k": 1.02, "its_standard_error_over_the_cells": 0.02, "by_cell_at_300_k_w_per_m_k": {"1": 1.04, "2": 1.03, "3": 1.02, "4": 0.924, "5": 1.03, "6": 1.07}, "thermal_diffusivity_at_300_k_mm2_per_s": 0.546, "by_temperature_w_per_m_k": {"100 K": 0.421, "150 K": 0.637, "200 K": 0.8, "250 K": 0.924, "300 K": 1.02, "400 K": 1.15, "500 K": 1.23, "600 K": 1.29}}, "minimum_thermal_conductivity": {"method": "Cahill and Pohl's formula, for comparison, with the speeds of sound from Voigt's averages of VASP's r²SCAN+rVV10 elastic constants. For those a learned potential proposed how the ions follow a strain.", "known_error": "For about 75 oxides and nitrides, the value at 300 K was a median 1.0 times the measured one, and 0.7 to 1.6 for eight in ten. Such cells' Young's moduli average about a fifth under the measured ones, so the speeds are probably a tenth low.", "longitudinal_and_transverse_speeds_km_per_s": [7.75, 4.48], "at_300_k_w_per_m_k": 1.4, "at_high_temperature_w_per_m_k": 1.8}, "thermodynamics": {"method": "Our harmonic sums over the same r²SCAN+rVV10 modes of our DFT code, at constant volume.", "known_error": "They weren't checked against measurements. They leave out anharmonicity, expansion, the glass transition and the configurational entropy.", "heat_capacity_j_per_g_k": {"100 K": 0.217, "150 K": 0.372, "200 K": 0.512, "250 K": 0.636, "300 K": 0.743, "400 K": 0.91, "500 K": 1.03, "600 K": 1.11}, "vibrational_entropy_at_300_k_j_per_k_and_mole_of_atoms": 11.3, "zero_point_energy_mev_per_atom": 116.0}, "vibrations": {"method": "Our sums over the same harmonic r²SCAN+rVV10 modes and Allen–Feldman diffusivities of our DFT code, with the cells pooled. A participation ratio is 1 where all atoms share a mode's energy equally.", "known_error": "They weren't checked against measurements. In four cells of various glasses, VASP's wavenumbers agreed within about 5 cm⁻¹ (root mean square). So small a cell describes the lowest band poorly, and overstates a localised mode's participation ratio.", "columns": ["per cent of the modes", "their mean diffusivity in mm²/s", "per cent of the conductivity at 300 K", "their mean participation ratio at Γ", "per cent of the infrared intensity at Γ, by the Born charges of cells 1, 3, 4, 5 and 6"], "by_wavenumber_per_cm": {"0 to 100": [2.9, 1.151, 11.0, 0.31, 0.0], "100 to 200": [9.2, 0.796, 23.5, 0.44, 0.2], "200 to 300": [10.7, 0.662, 21.3, 0.45, 0.6], "300 to 400": [11.7, 0.557, 17.5, 0.47, 2.7], "400 to 500": [11.0, 0.433, 11.1, 0.45, 5.7], "500 to 600": [7.2, 0.381, 5.4, 0.4, 4.2], "600 to 700": [7.7, 0.334, 4.1, 0.32, 3.5], "700 to 800": [7.7, 0.278, 2.7, 0.33, 6.7], "800 to 900": [6.6, 0.176, 1.2, 0.23, 11.2], "900 to 1000": [6.7, 0.162, 0.8, 0.18, 16.4], "1000 to 1100": [6.7, 0.195, 0.7, 0.18, 17.0], "1100 to 1200": [4.8, 0.214, 0.4, 0.15, 10.9], "1200 to 1300": [3.3, 0.178, 0.2, 0.12, 7.9], "1300 to 1400": [2.2, 0.202, 0.1, 0.08, 7.5], "1400 to 1500": [1.3, 0.091, 0.0, 0.05, 2.4], "1500 to 1600": [0.2, 0.042, 0.0, 0.02, 0.7], "1800 to 1900": [0.1, 0.031, 0.0, 0.02, 0.4], "1900 to 2000": [0.2, 0.079, 0.0, 0.03, 1.9]}}, "dielectric_response": {"method": "Perturbation theory in r²SCAN+rVV10 by our DFT code, on a shifted 2×2×2 mesh, with the ions' part from the harmonic modes at Γ. One soft mode can dominate that part in a cell, so these are medians over cells 1, 3, 4, 5 and 6.", "known_error": "These weren't themselves checked against measurements. In 356 oxide cells both constants were a median 2% above those of a method in VASP, whose static constant erred by about 25% against measured oxides. That one was 1.6 to 1.8 times too high for five of nine films with much La or Zr, and only 0.4 to 0.6 of the four highest measured constants, those of Nb₂O₅, SrTa₂O₆, LaLuO₃ and a bismuth borate.", "electronic_dielectric_constant": 2.91, "static_dielectric_constant": 5.52, "mean_born_charges_e": {"B": 2.04, "N": -2.08, "O": -1.78, "Si": 3.27}}, "notes_on_the_results": {"caution": ["In these cells, as last relaxed in r²SCAN+rVV10 by our DFT code, boron has only two neighbours within 2 Å at 5 of 72 sites. The learned potential's fast quench often leaves such atoms, which a real glass needn't have. In r²SCAN+rVV10, cells with them typically have a harmonic mode at 1,800 to 2,100 cm⁻¹, which cells without them lack."]}, "run_times": ["r²SCAN+rVV10 relaxation, perturbation theory with a field and Allen–Feldman sums in our DFT code, 5 runs (98 to 101 atoms): 336 to 393 s each on 16 vCPUs (AMD EPYC).", "r²SCAN+rVV10 relaxation, perturbation theory and Allen–Feldman sums in our DFT code (101 atoms): 491 s on 16 vCPUs (AMD EPYC)."]}